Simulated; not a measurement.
{"formula": "SrYCoO4", "space_group": "I4mm", "property": "lattice thermal conductivity", "of": {"temperature_K": 300}, "method": {"name": "harmonic phonons by finite displacements in r²SCAN+U", "program": "Our DFT code for the forces and phonopy 4.13 for the interpolation, with our own scripts for the force constants and sums", "known_error": "In our tests of r²SCAN, 11 of 136 crystals with a measured structure had an imaginary mode, and in 7 crystals whose lowest mode was at 20i to 73i cm⁻¹, VASP's lay within 9 cm⁻¹ of it."}, "notes": ["Wavevectors q are in the reciprocal axes of the conventional cell.", "The remaining notes are on the crystal's structure and ground state.", "In a compound of low-spin Fe, Co or Ni without moments, the gap in r²SCAN+U can be too wide as well as too narrow."], "structure": {"cell": {"a": 3.73, "c": 11.929}, "sites": [["Sr", "2a", 0, 0, 0], ["Y", "2a", 0, 0, 0.28], ["Co", "2a", 0, 0, 0.6398], ["O", "2a", 0, 0, 0.4699], ["O", "2a", 0, 0, 0.8018], ["O", "4b", 0, 0.5, 0.1554]], "relaxed_in": "r²SCAN+U (U = 2.3 eV on Co)", "starting_structure": "a calculated one from the Materials Project"}, "values": {"conductivity_W_per_m_K": null}, "ground_state": {"method": "r²SCAN+U", "program": "our DFT code", "energy_above_hull_meV_per_atom": 54, "magnetic_order": "none"}, "notes_on_the_results": {"notes": ["No conductivity was calculated, since the Boltzmann equation needs every phonon to be real.", "There are imaginary modes at 1 of the 4 wavevectors that were calculated. The lowest calculated mode is 83i cm⁻¹ at q = (1/2, 1/2, 0). It has 60% of its kinetic energy on O and 39% on Y. O moves furthest. So the crystal would distort at 0 K, unless zero-point motion prevents it. Heat can make such a structure stable, which harmonic phonons can't show."]}, "run_times": {"this_property": ["Our DFT code, r²SCAN+U single point, 13 runs (7 atoms, 288 k-points): 18 to 41 s each on 4 vCPUs (Intel Xeon), summing to 7.2 min.", "Our DFT code, r²SCAN+U single point, 27 runs (14 atoms, 144 k-points): 11 to 28 s each on 16 vCPUs (Intel Xeon), summing to 7.9 min.", "Our DFT code, r²SCAN+U DFPT permittivity and Born charges with their ground state (7 atoms, 200 k-points, 600-point k-mesh for the density and further k-points of its own for the field's response): 2.4 min on 4 vCPUs (Intel Xeon).", "phonopy, phonon spectrum and thermal properties from given force constants (7 atoms): 2 s on 4 vCPUs (Intel Xeon).", "phonopy, phonon density of states from given force constants (7 atoms): 2 s on 4 vCPUs (Intel Xeon).", "Together these used 2.7 vCPU-hours."]}}